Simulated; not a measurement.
{"formula": "LuSi", "space_group": "Cmcm", "property": "a structure, formation energy and energy above competing phases from up to four learned potentials", "method": {"name": "a look by learned potentials, starting from the crystal as relaxed in r²SCAN", "program": "UPET 0.3.1; MACE 0.3.16; ASE 3.30", "run_in": "the learned potential PET-MAD", "as_run": ["Learned potentials relaxed the crystal again, with its symmetry kept, so the structure and all values here come from their relaxations and not from DFT's. They give no moments and no gap. This is PET-MAD's structure."], "in_general": "Up to four learned potentials, and not DFT, relax the crystal, its elements and its likeliest competing phases: PET-MAD 1.6 and PET-OMATPES, which learned r²SCAN, and PET-OMat and MACE-MPA-0, which learned PBE. The first that suits it gives the values. None has dispersion or tells magnetic orders apart. For nine in ten dense, nonmagnetic crystals, volume was within 1% of r²SCAN's, and energy above competing phases within 25 meV per atom. ASE relaxes each structure, and our own scripts compare their energies. A gas is taken as a solid, with a fixed correction to r²SCAN's gas in the potentials that learned that functional."}, "notes": ["potential | learned from | space group | volume (Å³ per atom) | formation energy (eV per atom) | height above the lowest mixture (meV per atom) | height above the formula's lowest other listed structure (meV per atom)", "Fixed settings of the potentials' relaxations of a crystal and its competing phases, unless a run says otherwise: BFGS moves the atoms and the cell together, in steps of up to 0.15 Å, until the forces are under 0.003 eV/Å or ten energies in a row lie within 0.04 meV per atom. It stops after 300 steps, or fewer in a cell of over 20 atoms, and has then settled only if its energy moved by under 2 meV per atom in the last fifth of those steps."], "values": {"volume_in_a_learned_potential_at_its_own_relaxed_structure_in_Å³_per_atom": 19.69, "formation_energy_in_a_learned_potential_at_its_own_relaxed_structures_in_eV_per_atom": -0.848, "energy_above_competing_phases_in_a_learned_potential_at_its_own_relaxed_structures_in_meV_per_atom": -63}, "structure": {"cell": {"a": 4.135, "b": 10.231, "c": 3.75}, "sites": [["Lu", "4c", 0, 0.1403, 0.25], ["Si", "4c", 0, 0.4213, 0.25]], "relaxed_in": "r²SCAN", "starting_structure": "a calculated one from the Materials Project"}, "notes_on_the_results": {"notes": ["Learned potentials relaxed the crystal again, with its symmetry kept, so the structure and all values here come from their relaxations and not from DFT's. They give no moments and no gap. This is PET-MAD's structure.", "Relaxed LuSi: space group Cmcm, 4 atoms in the primitive cell, 19.69 Å³ per atom, 8.56 g/cm³", "{\"group\": \"Cmcm\", \"cell\": {\"a\": 4.057, \"b\": 10.26, \"c\": 3.785}, \"sites\": [[\"Lu\", \"4c\", 0, 0.1428, 0.25], [\"Si\", \"4c\", 0, 0.4232, 0.25]]}", "Neighbours: Lu has 7 Si (4 at 2.86, 1 at 2.88 and 2 at 3.03 Å) and 6 Lu (2 at 3.49 and 4 at 3.54 Å). Si has 2 Si at 2.46 Å (100° apart) and 7 Lu (4 at 2.86, 1 at 2.88 and 2 at 3.03 Å).", "PET-MAD | r²SCAN | Cmcm | 19.69 | −0.848 | −63 | −1", "PET-OMATPES | r²SCAN | Cmcm | 19.96 | −0.845 | −64 | −1", "PET-OMat | PBE | Cmcm | 20.26 | −0.789 | −77 | 2", "MACE-MPA-0 | PBE | Cmcm | 20.53 | −0.809 | −87 | −10", "Each potential's energies are on its own scale. It relaxed the elements too, and the listed phases that were likeliest to compete: 6 compounds of other formulas and 2 other structures of this formula. In PET-MAD the energy above these competing phases is −63 meV per atom, which is the height above the mixture. The crystal lies within 5 meV per atom of the lowest other listed structure in that potential, which counts as a tie.", "In each potential, the lowest mixture is 75% Lu₁₁Si₁₀ (structure by analogy, space group I4/mmm) and 25% Lu₃Si₄ (structure by analogy, space group Cmcm), by atoms. In each potential, the formula's lowest other listed structure is LuSi (structure by analogy, space group Pnma).", "Relaxing the crystal took 13 steps in PET-MAD, 10 steps in PET-OMATPES (from PET-MAD's result), 8 steps in PET-OMat and 9 steps in MACE-MPA-0."]}, "run_times": {"this_calculation": ["The learned potentials MACE-MPA-0, PET-MAD, PET-OMat and PET-OMATPES, relaxation in each, 13 runs: from 21 s (4 atoms) to 69 s (36 atoms) on 4 vCPUs (AMD EPYC), summing to 8.9 min."]}}